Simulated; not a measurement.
{"formula": "TaCuGa", "space_group": "I4/mmm", "property": "optical response and colour of a metal", "method": {"name": "r²SCAN", "program": "dft", "known_error": "In our tests on 21 metals, its reflectance near 633 nm missed the measured one by 4 percentage points in the median, but by 19 to 28 in copper, TiN and AuAl₂, and in an earlier test by 38 in VN."}, "notes": ["The spectrum is that of independent particles, without local fields or spin–orbit coupling. The free electrons' damping isn't calculated, but taken as 0.1 eV. The transitions between bands are smeared by 0.1 eV, and their lifetimes, which would smooth peaks and dips, are left out.", "A reflectance is a flat surface's at normal incidence, and the colour is that of its mirror reflection in daylight. They and ε are means over polarisations. The film is free-standing and has that mean ε, and the sunlight is AM1.5G. The sphere is far smaller than the wavelength, and a value for a range is a mean over photon energy. The dip is the lowest clear local minimum from 390 to 750 nm, and its place is only rough.", "r²SCAN puts the filled d bands of Cu too high, so any transitions from them begin too low, in a true metal by some tenths of an eV.", "The lowest plasmon is taken as the first energy at which ε₁ rises through zero with an ε₂ under 2, or under 5 if that zero is sharp. The strongest peak of energy loss can lie far higher. Over 8 eV ε₁ often grazes zero, so the plasmon can be many eV wide, and another zero could have counted. Its energy hasn't been tested against measurement."], "values": {"unscreened_plasma_energy_of_free_electrons_eV": 4.17, "least_unscreened_plasma_energy_over_polarisations_eV": 4.1, "polarisation_of_plasmon_and_onset": "none, as they are those of the mean ε", "lowest_plasmon_eV": 18.69, "interband_onset_eV": null, "reflectance_percent": {"450 nm": 45, "550 nm": 47, "633 nm": 48, "650 nm": 47}, "permittivity_at_633_nm": {"ε1": 5.7, "ε2": 18}, "dip_in_reflectance": {"wavelength_nm": 460, "reflectance_percent": 45}, "interband_ε2": {"0.5 eV": 50, "0.75 eV": 35, "1 eV": 23, "1.25 eV": 20, "1.5 eV": 19, "2 eV": 18, "3 eV": 16, "5 eV": 11}, "colour_CIELAB": {"L*": 74, "a*": -1, "b*": 2, "C*": 2}, "sunlight_absorbed_by_an_opaque_piece_percent": 47, "daylight_through_a_10_nm_film_percent": 26, "width_of_hyperbolic_range_eV": 0.0, "absorption_of_a_small_sphere_in_water_um2_per_um3": {"400 to 700 nm": 12, "700 to 1350 nm": 6.7}, "mean_interband_ε2_from_800_to_2500_nm": 28}, "structure": {"cell": {"a": 3.626, "c": 13.337}, "sites": [["Ta", "4e", 0, 0, 0.1784], ["Cu", "4c", 0, 0.5, 0], ["Ga", "4e", 0, 0, 0.3755]], "relaxed_in": "r²SCAN", "starting_structure": "a calculated one from the Alexandria database"}, "ground_state": {"method": "r²SCAN", "program": "dft", "energy_above_hull_meV_per_atom": 83, "magnetic_order": "none"}, "notes_on_the_results": {"notes": ["The free electrons' plasma energy is 4.17 eV (4.2 across c and 4.1 along c). The mean ε₁ first rises through zero at 1.22 eV, but with an ε₂ of 21 that is too damped to count as a plasmon. The lowest zero that is sharp, or has little loss, is the plasmon at 18.69 eV.", "The mean ε₂ of the transitions between bands is already over 1 at 0.3 eV, the lowest energy that is looked at, so no onset is given. A clear window, in which it stays under 1 just above the plasmon, is looked for only where the plasmon lies under 5 eV.", "At 633 nm, depending on the polarisation, it reflects 51% across c and 42% along c, a contrast of 9 points.", "The absorption of a small sphere of it in water has no strong, clear peak between 0.5 and 5 eV, but rises to 43 μm² per μm³ by 5 eV. The sphere's plasmon needs ε₁ near −3.5 and a small ε₂.", "From 5.53 eV to 7.11 eV, ε₁ is negative for one polarisation and positive for another, and that is the widest of several such stretches. But to count as hyperbolic it has to be larger in size than ε₂ in both, and no such range is 0.05 eV wide. Within that stretch it comes nearest at 6.94 eV, where ε is −2.2 + 8.2i across c and 2.5 + 9.6i along c.", "The remaining notes are on the crystal's structure and ground state.", "The crystal lies 83 meV per atom above another structure of this formula, one from our own calculations in space group Cmcm."]}, "run_times": {"this_property": ["r²SCAN single point with independent-particle optics (6 atoms, 800 k-points, 400-point k-mesh for the optics, 84 bands, k·p interpolation between the k-points): 43 s on 4 vCPUs (Intel Xeon)."]}}